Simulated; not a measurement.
{"formula": "GaTe", "space_group": "C2/m", "property": "the elastic constants, and the bulk, shear and Young's moduli, in a hybrid", "method": {"name": "small strains in a hybrid, starting from the crystal as relaxed in HSEsol", "program": "dft", "run_in": "HSEsol", "as_run": ["The DFT code strained the relaxed crystal in HSEsol. Its stresses are corrected for a coarse k-mesh by runs of r²SCAN."], "by_quantity": ["bulk modulus: HSEsol, Hill's mean"], "in_general": "The crystal is strained slightly along each independent direction, in the hybrid that relaxed it and its own magnetic order. Each cell's atoms are relaxed on a coarse k-mesh, and r²SCAN's change of stress on a fine one corrects for that, except in a magnetic or correlated insulator, or where a strain nearly closes r²SCAN's gap. The moduli are Hill's means at 0 K. The DFT code relaxes the crystal and each strained cell's atoms, and gives the stresses. Our own scripts combine them and fit the constants."}, "notes": ["The DFT code strained the relaxed crystal in HSEsol. Its stresses are corrected for a coarse k-mesh by runs of r²SCAN."], "caution": "Some of these results are doubtful; see the notes after them.", "structure": {"cell": {"a": 17.604, "b": 4.059, "c": 10.525, "beta": 105.48}, "sites": [["Ga", "4i", 0.0629, 0, 0.0835], ["Ga", "4i", 0.26, 0, 0.6978], ["Ga", "4i", 0.3616, 0, 0.5821], ["Te", "4i", 0.0422, 0, 0.3259], ["Te", "4i", 0.3393, 0, 0.325], ["Te", "4i", 0.3454, 0, 0.9457]], "relaxed_in": "HSEsol", "starting_structure": "a measured one from the Crystallography Open Database"}, "values": {"bulk_modulus_in_GPa": 19, "shear_modulus_in_GPa": 13, "Young's_modulus_in_GPa": 32}, "notes_on_the_results": {"notes": ["Elastic constants in GPa (atoms relaxed under strains of about 1%, x along a and y in the plane of a and b): C₁₁ = 22.0, C₁₂ = 14.7, C₁₃ = 10.8, C₂₂ = 79.4, C₂₃ = 9.5, C₃₃ = 55.9, C₄₄ = 14.2, C₅₅ = 11.9, C₆₆ = 15.8, C₁₅ = 7.5, C₂₅ = 6.0, C₃₅ = 12.7, C₄₆ = 9.1.", "A polycrystal, by Hill's mean: bulk modulus 19.2 GPa, shear modulus 13.3 GPa, Young's modulus 32.4 GPa, Poisson's ratio 0.22. The crystal is so anisotropic that the mean is only a rough guide, since Reuss's and Voigt's bounds put the bulk modulus between 13.1 and 25.3 GPa and the shear modulus between 10.1 and 16.5 GPa.", "Held at the hybrid's lattice and not its own, and with its atoms relaxed, r²SCAN gives a bulk modulus of 26.1 GPa and a shear modulus of 15.1 GPa."]}, "run_times": {"this_calculation": ["r²SCAN relaxation in a fixed cell for the elastic constants, 9 runs (12 atoms, 60 k-points): from 17 s to 74 s (both of those: 5 steps) on 16 vCPUs, summing to 6.9 min.", "HSEsol relaxation in a fixed cell for the elastic constants, 8 runs (12 atoms, 25 k-points): from 4.5 min to 8.0 min (both of those: 3 steps) on 16 vCPUs, summing to 51 min.", "r²SCAN single point for the elastic constants, 16 runs (12 atoms): from 6 s (25 k-points) to 18 s (60 k-points) on 4 vCPUs (AMD EPYC), summing to 2.5 min.", "Together these used 16 vCPU-hours."]}}